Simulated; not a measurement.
{"series": "Co on C's site in diamond, at each charge, as a scatterer of heat", "what_changes": "the charge", "about": "These values are gathered from the members' own records, and the series may have further members that aren't given here. A pair of members is compared in the methods that have both. The methods disagree on it if two put it in opposite orders, each by more than any stated margin, and it's otherwise too close to tell if one is within that margin. Signs are counted likewise. A percentage is null where the mean size is within the margin. Agreement between methods doesn't show that they're right.", "quantities": [{"quantity": "the thermal resistivity that 1e20 defects per cm³ add at 300 K, in m K/kW", "methods_and_checks": ["Each value is from VASP's force constants in that method, our T-matrix for one defect, and phono3py's Boltzmann equation, with our own sum over the three lowest branches. HSE06 and PBEsol take part of their force constants from r²SCAN, so the three aren't independent. Scattering by free carriers is left out, and for dopants that give them the measured added resistivity is typically four times r²SCAN's. For other impurities r²SCAN's is typically off by a factor of 1.6, either way. Both missed our pass mark of 1.5. Defects nearly always lower the conductivity, so the tally of signs says little here."], "members": [{"member": "a charge of +1", "r²SCAN": 1.24, "HSE06": 1.14, "PBEsol": 1.24}, {"member": "a charge of −2", "r²SCAN": 1.42, "HSE06": 1.3, "PBEsol": 1.4}], "agreement": {"all methods": {"on_each_member's_sign": {"agree": 2, "disagree": 0}, "on_each_pair's_order": {"agree": 1, "disagree": 0}}, "HSE06 against r²SCAN": {"on_each_member's_sign": {"agree": 2, "disagree": 0}, "on_each_pair's_order": {"agree": 1, "disagree": 0}, "mean_difference": -0.11, "mean_absolute_difference_as_percent_of_the_mean_size": 8.3, "mean_absolute_difference_in_changes_between_members_as_percent_of_their_mean_size": 11.1}, "PBEsol against r²SCAN": {"on_each_member's_sign": {"agree": 2, "disagree": 0}, "on_each_pair's_order": {"agree": 1, "disagree": 0}, "mean_difference": -0.01, "mean_absolute_difference_as_percent_of_the_mean_size": 0.8, "mean_absolute_difference_in_changes_between_members_as_percent_of_their_mean_size": 11.1}}}, {"quantity": "the fall in the conductivity, as a mean over directions, at 300 K with 1e20 defects per cm³, in per cent", "methods_and_checks": ["Each value is from VASP's force constants in that method, our T-matrix for one defect, and phono3py's Boltzmann equation, with our own sum over the three lowest branches. HSE06 and PBEsol take part of their force constants from r²SCAN, so the three aren't independent. Scattering by free carriers is left out, and for dopants that give them the measured added resistivity is typically four times r²SCAN's. For other impurities r²SCAN's is typically off by a factor of 1.6, either way. Both missed our pass mark of 1.5. Defects nearly always lower the conductivity, so the tally of signs says little here."], "members": [{"member": "a charge of +1", "r²SCAN": 73.7, "HSE06": 74.2, "PBEsol": 73.4}, {"member": "a charge of −2", "r²SCAN": 76.2, "HSE06": 76.6, "PBEsol": 75.7}], "agreement": {"margin": 1.0, "all methods": {"on_each_member's_sign": {"agree": 2, "disagree": 0}, "on_each_pair's_order": {"agree": 1, "disagree": 0}}, "HSE06 against r²SCAN": {"on_each_member's_sign": {"agree": 2, "disagree": 0}, "on_each_pair's_order": {"agree": 1, "disagree": 0}, "mean_difference": 0.45, "mean_absolute_difference_as_percent_of_the_mean_size": 0.6, "mean_absolute_difference_in_changes_between_members_as_percent_of_their_mean_size": 4.0}, "PBEsol against r²SCAN": {"on_each_member's_sign": {"agree": 2, "disagree": 0}, "on_each_pair's_order": {"agree": 1, "disagree": 0}, "mean_difference": -0.4, "mean_absolute_difference_as_percent_of_the_mean_size": 0.5, "mean_absolute_difference_in_changes_between_members_as_percent_of_their_mean_size": 8.0}}}, {"quantity": "the guest's mean stiffness against being moved alone, as a change in per cent from that of the atom that it replaces", "methods_and_checks": ["Each value is from VASP's force constants in that method, our T-matrix for one defect, and phono3py's Boltzmann equation, with our own sum over the three lowest branches. HSE06 and PBEsol take part of their force constants from r²SCAN, so the three aren't independent. Scattering by free carriers is left out, and for dopants that give them the measured added resistivity is typically four times r²SCAN's. For other impurities r²SCAN's is typically off by a factor of 1.6, either way. Both missed our pass mark of 1.5."], "members": [{"member": "a charge of +1", "r²SCAN": -12.0, "HSE06": -17.0, "PBEsol": -14.0}, {"member": "a charge of −2", "r²SCAN": -15.0, "HSE06": -17.0, "PBEsol": -16.0}], "agreement": {"margin": 2.0, "all methods": {"on_each_member's_sign": {"agree": 2, "disagree": 0}, "on_each_pair's_order": {"agree": 0, "disagree": 0, "too_close_to_tell": 1}}, "HSE06 against r²SCAN": {"on_each_member's_sign": {"agree": 2, "disagree": 0}, "on_each_pair's_order": {"agree": 0, "disagree": 0, "too_close_to_tell": 1}, "mean_difference": -3.5, "mean_absolute_difference_as_percent_of_the_mean_size": 25.9, "mean_absolute_difference_in_changes_between_members_as_percent_of_their_mean_size": 100.0}, "PBEsol against r²SCAN": {"on_each_member's_sign": {"agree": 2, "disagree": 0}, "on_each_pair's_order": {"agree": 0, "disagree": 0, "too_close_to_tell": 1}, "mean_difference": -1.5, "mean_absolute_difference_as_percent_of_the_mean_size": 11.1, "mean_absolute_difference_in_changes_between_members_as_percent_of_their_mean_size": 33.3}}}]}